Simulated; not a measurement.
{"conductor": "W (bcc)", "boundary": "Σ9 (114)[1-10] symmetric tilt boundary", "disorientation_deg": 38.9, "guest": "Cu", "series": ["The resistance that guests add to the Σ9 (114)[1-10] symmetric tilt boundary of W (bcc)", "The resistance that Cu adds to conductors' grain boundaries"], "method": "Landauer transmission at zero bias between two semi-infinite perfect crystals, from plane-wave PAW DFT in our DFT code, in r²SCAN, PBEsol, LAK (the meta-GGA of Lebeda, Aschebrock and Kümmel) and PBEsol+SOC (with spin–orbit coupling), all on one structure. The junction's potential comes from a slab of 65 atoms, with about 15 Å or more of each crystal, k-points that span 38 Å or more, a Gaussian smearing of 0.1 eV and no search for lower electronic states. Each crystal's potential comes from a bulk run of its own. The plane waves fade out smoothly around 450 eV in r²SCAN, 360 eV in PBEsol, 570 eV in LAK and 360 eV in PBEsol+SOC. The conductance per area, G, is averaged over the electrons' energies at 300 K, with the atoms at rest, and is summed over 1,450 inequivalent k-points in r²SCAN, which the program refined. With G₁ and G₂ the perfect crystals' ballistic conductances, the specific resistance is 1/G − (1/G₁ + 1/G₂)/2, a formula that takes the arriving electrons' directions to be randomised. 1 fΩ m² is 10⁻¹⁵ Ω m². Those sizes and methods are of the cell with 4.69 guests per nm². The clean boundary has the same cutoffs, in its own repeat.", "structure_found_by": "The clean boundary is flat, ordered and at 0 K. 4,197 trials on interatomic potentials, ranked by the learned potential PET-MAD, proposed its forms. r²SCAN relaxed the best in a periodic bicrystal, whose boundaries are about 13 Å apart, and this is the lowest that ended soundly, or the simplest that ties with it. It was then set between two perfect crystals at r²SCAN's lattice, which were held at the offset of that bicrystal's grains, and r²SCAN relaxed the 19 Å between them again, in a slab with about 7 Å or more of each. At 1.17 guests per nm², a learned potential proposed the guest's sites, r²SCAN relaxed 7 of them, and the lowest sound one was taken. Each denser cell starts from that site in a smaller repeat, with no new search, so it needn't be the lowest form at its coverage, and whether it would form wasn't calculated. Every cell was relaxed as a bicrystal with guests at one of its two boundaries, whose grains could part and slide, and then between perfect crystals as the clean one was. The guests are an ordered array, and not a random one. The dilute guest had no moment over 0.1 μB, so no cell has spin.", "tests": "On 15 ordered grain boundaries in 11 conductors, 25 Å of each crystal in the slab changed the resistance by at most 0.5%. Relaxing a region about 10 Å thicker around each of those boundaries changed its resistance by at most 2%. As a second code, SIESTA with TBtrans repeated 200 of our smaller ordered boundaries in PBEsol, on the same structures and by the same formula. Of those, 95 had a guest, and 183 were drawn at random. It gave no result on 2 more. Our DFT code's whole resistance differed from SIESTA's by a median 1.3%, and by at most 20%. In seven null tests, in which the guest was the host's own atom in a shaken supercell, the resistance came within 1.5% of the clean boundary's, and our margin for a real change is twice that. Without the refined run, what the guests add in the main method moved by a median 0.2% of the clean boundary's resistance, and by at most 3%, in 51 cells of 19 cases. A null test at copper's coherent twin was then 3.6% off, so without that run the margin is 7% at a boundary that reflects under a tenth.", "lab_check": "We found no usable measurement of what a known amount of an impurity adds to a boundary's resistance. On elemental metals' clean boundaries this method missed its lab check, as in earlier studies, since real polycrystals resisted up to several times as much.", "the_dilute_site": {"about": "In r²SCAN, PBEsol and RPBE, on r²SCAN's structures, scaled to each method's lattice, at a fixed length and at 0 K. A negative energy favours the boundary over the guest's lowest site in the bulk. In 20 tests, twice the area moved such an energy by about 0.04 eV on average (3 to 6% of the mean size), and by 0.2 eV at most. The lab check above isn't of these energies.", "sort": "in place of W", "distance_from_the_boundary's_plane_A": 0.05, "segregation_energy_eV": {"r²SCAN": -1.26, "PBEsol": -1.17, "RPBE": -1.02}}, "by_coverage": [{"guests_per_nm2": 1.17, "guests'_spacing_along_their_rows_and_between_those_A": [9.0, 9.5], "doubts": ["Some of these results are doubtful; see the notes after them."], "results": {"r²SCAN": {"specific_resistance_fOhm_m2": 1.37, "conductance_per_fOhm_m2": 0.397, "perfect_crystal's_ballistic_conductance_per_fOhm_m2": 0.87, "percent_of_channels_reflected": 54.4, "program's_estimate_of_the_k_sum's_error_in_the_conductance_percent": 0.8}, "PBEsol": {"specific_resistance_fOhm_m2": 1.26, "conductance_per_fOhm_m2": 0.4329, "perfect_crystal's_ballistic_conductance_per_fOhm_m2": 0.953, "percent_of_channels_reflected": 54.6, "program's_estimate_of_the_k_sum's_error_in_the_conductance_percent": 0.8}, "LAK": {"specific_resistance_fOhm_m2": 1.61, "conductance_per_fOhm_m2": 0.3431, "perfect_crystal's_ballistic_conductance_per_fOhm_m2": 0.766, "percent_of_channels_reflected": 55.2, "program's_estimate_of_the_k_sum's_error_in_the_conductance_percent": 0.7}, "PBEsol+SOC": {"specific_resistance_fOhm_m2": 1.57, "conductance_per_fOhm_m2": 0.3566, "perfect_crystal's_ballistic_conductance_per_fOhm_m2": 0.808, "percent_of_channels_reflected": 55.8, "program's_estimate_of_the_k_sum's_error_in_the_conductance_percent": 0.9}}, "clean_boundary's_specific_resistance_fOhm_m2": {"r²SCAN": 1.32, "PBEsol": 1.22, "LAK": 1.54, "PBEsol+SOC": 1.6}, "added_resistance_fOhm_m2": {"r²SCAN": 0.05, "PBEsol": 0.04, "LAK": 0.07, "PBEsol+SOC": -0.03}, "added_as_percent_of_the_clean": {"r²SCAN": 3, "PBEsol": 3, "LAK": 4, "PBEsol+SOC": -2}, "agreement": "The change is within our margin of 3% in some of the methods.", "in_r²SCAN": {"guest's_neighbours_within_1.25_times_its_shortest_bonds_A": {"W": [2.54, 2.57, 2.64, 2.64, 2.65, 2.65, 2.66, 2.88, 2.89, 2.99, 2.99]}, "widening_over_the_clean_boundary_A": -0.09, "grains'_slide_from_the_start_A": 0.02, "largest_change_in_a_distance_under_3.5_A_from_the_start_A": 0.08, "guest's_Bader_charge_e": -0.6}, "notes_on_the_results": {"doubts": ["The methods differ by more than twofold on what the guest adds, so its size is unsettled.", "In r²SCAN and PBEsol and LAK and PBEsol+SOC this cell or the clean one lacks the second, refined self-consistent run, so their difference is less sure.", "In the transmission's longer slab r²SCAN leaves a force of 0.12 eV/Å on a relaxed atom."]}}, {"guests_per_nm2": 2.35, "guests'_spacing_along_their_rows_and_between_those_A": [5.3, 8.1], "doubts": ["Some of these results are doubtful; see the notes after them."], "results": {"r²SCAN": {"specific_resistance_fOhm_m2": 1.32, "conductance_per_fOhm_m2": 0.4042, "perfect_crystal's_ballistic_conductance_per_fOhm_m2": 0.87, "percent_of_channels_reflected": 53.5, "program's_estimate_of_the_k_sum's_error_in_the_conductance_percent": 0.7}, "PBEsol": {"specific_resistance_fOhm_m2": 1.24, "conductance_per_fOhm_m2": 0.4369, "perfect_crystal's_ballistic_conductance_per_fOhm_m2": 0.952, "percent_of_channels_reflected": 54.1, "program's_estimate_of_the_k_sum's_error_in_the_conductance_percent": 0.7}, "LAK": {"specific_resistance_fOhm_m2": 1.5, "conductance_per_fOhm_m2": 0.3562, "perfect_crystal's_ballistic_conductance_per_fOhm_m2": 0.766, "percent_of_channels_reflected": 53.5, "program's_estimate_of_the_k_sum's_error_in_the_conductance_percent": 0.7}, "PBEsol+SOC": {"specific_resistance_fOhm_m2": 1.46, "conductance_per_fOhm_m2": 0.3703, "perfect_crystal's_ballistic_conductance_per_fOhm_m2": 0.807, "percent_of_channels_reflected": 54.1, "program's_estimate_of_the_k_sum's_error_in_the_conductance_percent": 0.8}}, "clean_boundary's_specific_resistance_fOhm_m2": {"r²SCAN": 1.32, "PBEsol": 1.22, "LAK": 1.54, "PBEsol+SOC": 1.6}, "added_resistance_fOhm_m2": {"r²SCAN": 0.0, "PBEsol": 0.01, "LAK": -0.04, "PBEsol+SOC": -0.14}, "added_as_percent_of_the_clean": {"r²SCAN": 0, "PBEsol": 1, "LAK": -3, "PBEsol+SOC": -9}, "agreement": "The change is within our margin of 3% in some of the methods.", "in_r²SCAN": {"guest's_neighbours_within_1.25_times_its_shortest_bonds_A": {"W": [2.53, 2.56, 2.62, 2.62, 2.63, 2.65, 2.66, 2.83, 2.83, 2.99, 3.01]}, "widening_over_the_clean_boundary_A": -0.19, "grains'_slide_from_the_start_A": 0.04, "largest_change_in_a_distance_under_3.5_A_from_the_start_A": 0.18, "guest's_Bader_charge_e": -0.6}, "notes_on_the_results": {"doubts": ["The methods differ by more than twofold on what the guest adds, so its size is unsettled.", "In r²SCAN and PBEsol and LAK and PBEsol+SOC this cell or the clean one lacks the second, refined self-consistent run, so their difference is less sure.", "In the transmission's longer slab r²SCAN leaves a force of 0.11 eV/Å on a relaxed atom."]}}, {"guests_per_nm2": 4.69, "guests'_spacing_along_their_rows_and_between_those_A": [4.5, 4.8], "doubts": ["Some of these results are doubtful; see the notes after them."], "results": {"r²SCAN": {"specific_resistance_fOhm_m2": 1.73, "conductance_per_fOhm_m2": 0.3468, "perfect_crystal's_ballistic_conductance_per_fOhm_m2": 0.87, "percent_of_channels_reflected": 60.1, "program's_estimate_of_the_k_sum's_error_in_the_conductance_percent": 0.7}, "PBEsol": {"specific_resistance_fOhm_m2": 1.58, "conductance_per_fOhm_m2": 0.3791, "perfect_crystal's_ballistic_conductance_per_fOhm_m2": 0.95, "percent_of_channels_reflected": 60.1, "program's_estimate_of_the_k_sum's_error_in_the_conductance_percent": 0.7}, "LAK": {"specific_resistance_fOhm_m2": 2.03, "conductance_per_fOhm_m2": 0.2991, "perfect_crystal's_ballistic_conductance_per_fOhm_m2": 0.764, "percent_of_channels_reflected": 60.9, "program's_estimate_of_the_k_sum's_error_in_the_conductance_percent": 0.7}, "PBEsol+SOC": {"specific_resistance_fOhm_m2": 1.85, "conductance_per_fOhm_m2": 0.324, "perfect_crystal's_ballistic_conductance_per_fOhm_m2": 0.807, "percent_of_channels_reflected": 59.9, "program's_estimate_of_the_k_sum's_error_in_the_conductance_percent": 0.8}}, "clean_boundary's_specific_resistance_fOhm_m2": {"r²SCAN": 1.32, "PBEsol": 1.22, "LAK": 1.54, "PBEsol+SOC": 1.6}, "added_resistance_fOhm_m2": {"r²SCAN": 0.41, "PBEsol": 0.36, "LAK": 0.49, "PBEsol+SOC": 0.25}, "added_as_percent_of_the_clean": {"r²SCAN": 31, "PBEsol": 29, "LAK": 32, "PBEsol+SOC": 16}, "agreement": "All 4 methods with a value have it raise the resistance, by 16% to 32%.", "in_r²SCAN": {"guest's_neighbours_within_1.25_times_its_shortest_bonds_A": {"W": [2.49, 2.59, 2.59, 2.59, 2.63, 2.63, 2.66, 2.74, 2.8, 3.06, 3.07]}, "widening_over_the_clean_boundary_A": -0.36, "grains'_slide_from_the_start_A": 0.15, "largest_change_in_a_distance_under_3.5_A_from_the_start_A": 0.17, "guest's_Bader_charge_e": -0.57}, "notes_on_the_results": {"doubts": ["The methods differ by more than twofold on what the guest adds, so its size is unsettled.", "In r²SCAN and PBEsol and LAK and PBEsol+SOC this cell or the clean one lacks the second, refined self-consistent run, so their difference is less sure."]}}], "the_boundary": {"about": "In r²SCAN, for the clean boundary in the periodic bicrystal. A bond joins atoms within 3.83 Å. An atom is disturbed if its neighbours lie, as a root mean square, over a tenth of the shortest bond from their places in either grain.", "lattice_constants_A": [3.169, 3.169, 3.169], "energy_J_m2": 2.654, "excess_volume_A3_per_A2": 0.35, "repeat's_area_A2": 21.3, "the_boundary's_plane_is": "no mirror or glide plane", "disturbed_atoms_per_nm2": 28.2, "net_bonds_missing_per_nm2": 14.1, "shortest_distances_A": {"bicrystal": {"W–W": 2.59}, "bulk": {"W–W": 2.74}}}, "structure_at_4.69_guests_per_nm2": {"guest's_place_among_the_atoms_between_counted_from_0": 12, "repeat_in_the_plane_A": [[4.4816, 0.0, 0.0], [-2.2408, 4.7535, 0.0]], "lower_crystal": {"fills_the_heights_below_A": 3.232, "vectors_A": [[-4.4816, 0.0, 0.0], [-2.2408, -4.7535, 0.0], [2.2408, 2.1127, 0.7469]], "atoms_A": [["W", 1.119, 2.41, 6.594]]}, "atoms_between_A": [["W", 1.119, 3.466, 3.603], ["W", 1.119, 0.824, 4.352], ["W", -1.121, 2.938, 5.097], ["W", 3.36, 0.299, 5.841], ["W", 1.119, 2.41, 6.599], ["W", -1.121, 4.524, 7.342], ["W", 3.36, 1.884, 8.085], ["W", 1.119, 4.004, 8.811], ["W", 1.119, 1.341, 9.594], ["W", -1.121, 3.48, 10.332], ["W", 3.36, 0.82, 11.059], ["W", 1.119, 3.046, 11.684], ["Cu", -1.121, 2.458, 12.934], ["W", 1.12, 0.367, 12.986], ["W", 1.119, 2.693, 14.214], ["W", 3.36, 0.578, 14.711], ["W", -1.121, 3.253, 15.553], ["W", 1.119, 1.105, 16.29], ["W", 1.119, 3.773, 17.062], ["W", 3.36, 1.648, 17.776], ["W", -1.121, 4.295, 18.531], ["W", 1.119, 2.181, 19.274], ["W", 3.36, 0.069, 20.033], ["W", -1.121, 2.704, 20.77], ["W", 1.119, 0.592, 21.524]], "upper_crystal": {"fills_the_heights_above_A": 21.891, "vectors_A": [[4.4816, 0.0, 0.0], [2.2408, 4.7535, 0.0], [-2.2408, -2.1127, 0.7469]], "atoms_A": [["W", 1.119, 2.177, 19.277]]}}, "run_times": ["r²SCAN relaxation between two leads, in our DFT code, 2 runs (43 atoms): 42 to 126 s each on 16 vCPUs (AMD EPYC, AMD EPYC 9755).", "r²SCAN relaxation of a bicrystal and its third vector, in our DFT code (136 atoms): 20 s on one H100.", "r²SCAN relaxation of a bicrystal and its third vector, in our DFT code (136 atoms): 104 s on 32 vCPUs (Intel Xeon).", "r²SCAN relaxation between two leads, in our DFT code, 2 runs (86 to 172 atoms): 17 to 28 s each on one H100.", "r²SCAN transmission in our DFT code, 2 runs (130 to 260 atoms): 164 to 585 s each on one H100.", "PBEsol transmission in our DFT code, 2 runs (130 to 260 atoms): 160 to 497 s each on one H100.", "LAK transmission in our DFT code, in which at least one calculation stopped for want of memory (260 atoms): 1,066 s on 32 vCPUs (AMD EPYC 9755).", "LAK transmission in our DFT code, 2 runs (130 to 260 atoms): 207 to 737 s each on one H100.", "PBEsol+SOC transmission in our DFT code, 2 runs (130 to 260 atoms): 878 to 5,132 s each on one H100.", "r²SCAN transmission in our DFT code, 2 runs (65 atoms): 675 to 2,288 s each on 16 vCPUs (AMD EPYC, AMD EPYC 9755).", "PBEsol transmission in our DFT code, 2 runs (65 atoms): 1,013 to 1,945 s each on 16 vCPUs (AMD EPYC 9755, Intel Xeon).", "LAK transmission in our DFT code, 2 runs (65 atoms): 1,967 to 2,399 s each on 16 vCPUs (AMD EPYC, Intel Xeon).", "PBEsol+SOC transmission in our DFT code, 2 runs (65 atoms): 5,386 to 5,711 s each on 32 vCPUs (AMD EPYC 9755).", "r²SCAN relaxation of a bicrystal and its third vector, in our DFT code, 4 runs (34 to 68 atoms): 67 to 143 s each on 16 vCPUs (AMD EPYC, Intel Xeon, Intel Xeon 6975P-C)."]}